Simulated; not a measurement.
{"formula": "Y2O2S", "space_group": "P-3m1", "property": "point defect", "of": {"defect": "interstitial O"}, "method": {"name": "HSE06 supercell at one k-point, with the atoms held where r²SCAN left them after a search in PBEsol, and corrected for its size", "program": "VASP 6.6.1, with our DFT code for the band gap and the permittivities, and pydefect 0.10.1 for the correction"}, "notes": ["Charges from +4 to −2 were calculated, in a supercell of 60 atoms whose images lie 10.1 Å apart. There, at one mean-value k-point, away from Γ, VASP relaxed 25 defect structures with PBEsol, and then, with r²SCAN, the best at each charge that the defect held. A relaxation stops, often at its first step in the second functional, once it is predicted to gain under 4 meV more in the first or 8 meV in the second, and that gain is counted. One that runs out of steps may have up to 50 meV left. The size correction (after Kumagai and Oba) uses a static permittivity of 13.1 to 13.6 by axis.", "Only its likeliest places were calculated, so a lower one may have been missed. Only the nearest neighbours are listed, so longer bonds may be left out.", "The remaining notes are on the crystal's structure and ground state.", "The gap in r²SCAN is typically 20 to 30% too narrow, by our tests."], "caution": "Some of these results are doubtful; see the notes after them.", "structure": {"cell": {"a": 3.792, "c": 6.6}, "sites": [["Y", "2d", "1/3", "2/3", 0.2831], ["O", "2d", "1/3", "2/3", 0.6292], ["S", "1a", 0, 0, 0]], "relaxed_in": "r²SCAN", "starting_structure": "a calculated one from the Materials Project"}, "values": {"host_band_gap_eV": 4.14, "stable_charges": [2, 0, -2], "further_charges_may_be_stable": true, "transition_levels": [{"charges": "+2/0", "above_valence_band_eV": 0.25, "below_conduction_band_eV": 3.89}, {"charges": "0/-2", "above_valence_band_eV": 1.77, "below_conduction_band_eV": 2.37}]}, "ground_state": {"method": "r²SCAN", "program": "our DFT code", "energy_above_hull_meV_per_atom": 0, "magnetic_order": "none"}, "notes_on_the_results": {"notes": ["VASP then ran HSE06 on five of the defect's structures and on the perfect cell, with the atoms held. Those are the states that were stable in r²SCAN or might become so, and the hybrid hasn't tested any other charge. The valence-band top is the perfect cell's highest level, moved by r²SCAN's step from its k-point to the true top, and the gap of 4.1 eV is HSE06's by our DFT code.", "As the Fermi level rises through the gap, the defect's charge goes from +2 to 0, then −2. (+2/0) lies 0.25 eV above the valence-band top and 3.89 eV below the conduction-band bottom. It takes more than one electron at once, but there the charge +1 lies 0.07 eV higher, so near that a negative U isn't shown. (0/−2) lies 1.77 eV above the valence-band top and 2.37 eV below the conduction-band bottom. It takes more than one electron at once (negative U), and there the charge −1 lies 0.92 eV higher.", "Counting from the valence-band top, the study from r²SCAN's energies, in the same gap, has (+2/+1) at 0.04 eV; (+1/0) at 0.27 eV; (0/−2) at 1.63 eV.", "At a charge of −2, it has 6 Y at 2.45 Å and 6 O at 2.54 Å. At a charge of 0, it has 1 S at 1.67 Å. At a charge of +2, it has 1 S at 1.59 Å, and one S atom has moved 1.0 Å away from it.", "At a charge of +1, HSE06 leaves a force of 1.4 eV/Å, net of any in the perfect cell, on an atom of a localised state that misses being stable by 0.07 eV, so that state might gain up to some tenths of an eV by relaxing.", "That near the valence-band top, and at so high a charge, (+2/0) may not lie in the gap at all, given the error of the correction for the cell's size.", "HSE06 often makes so wide a gap too narrow, by a few tenths of an eV or, in the widest, by over 2 eV, so levels may lie further from one edge or both than is given, and one just inside the true gap may be missed."], "on_the_method": {"known_error": "This sort of defect wasn't checked systematically, but donors' levels deeper than 0.1 eV were 0.3 eV from measured ones on average, and anion vacancies' 0.5 eV."}}, "run_times": {"this_property": ["Our DFT code, r²SCAN single point (5 atoms, 144 k-points): 5 s on 4 vCPUs (Intel Xeon).", "Our DFT code, HSE06 single point with band energies (5 atoms, 75 k-points, bands at 3 k-points): 10 s on 16 vCPUs (AMD EPYC).", "Our DFT code, r²SCAN single point with band energies (5 atoms, 288 k-points, bands at 4 k-points): 6 s on 4 vCPUs (AMD EPYC).", "Our DFT code, r²SCAN DFPT Γ-point phonons, permittivity and Born charges with their ground state (5 atoms, 144 k-points, further k-points of its own for the field's response): 19 s on 4 vCPUs (AMD EPYC).", "pydefect, finite-size charge corrections, 28 runs: 2 to 4 s each on 4 vCPUs, summing to 62 s.", "Its runs, timed or not, include those on the perfect crystal, and the semilocal search for the defect's structures."]}}